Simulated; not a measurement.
{"formula": "YMg2SnN", "space_group": "P4/mmm", "property": "band gap", "method": {"name": "HSE06, without phonons or spin–orbit coupling, but for the values that name the coupling", "program": "dft", "known_error": "In our tests HSE06 closed several narrow gaps, of up to 0.3 eV, and an optical one of 0.75 eV. A zero can also be false where the real crystal has a lower symmetry."}, "notes": ["The calculation keeps the crystal's symmetry, so it could miss a gap that needs orbitals or charges to order, or atoms to pair."], "caution": "The crystal's structure or ground state is in some doubt; see the notes after the results.", "values": {"band_gap_eV": 0.0, "band_gap_with_spin_orbit_eV": 0.0}, "structure": {"cell": {"a": 4.414, "c": 4.745}, "sites": [["Y", "1a", 0, 0, 0], ["Mg", "2e", 0, 0.5, 0.5], ["Sn", "1c", 0.5, 0.5, 0], ["N", "1b", 0, 0, 0.5]], "relaxed_in": "r²SCAN", "starting_structure": "a calculated one from the Alexandria database"}, "ground_state": {"method": "r²SCAN", "program": "dft", "energy_above_hull_meV_per_atom": 46, "band_gap_eV": 0.0, "band_gap_with_spin_orbit_eV": 0.0, "magnetic_order": "none"}, "notes_on_the_results": {"notes": ["The valence and conduction bands overlap, by at least 0.21 eV.", "When HSE06 is made self-consistent with spin–orbit coupling, any gap is still under 0.05 eV.", "The remaining notes are on the crystal's structure and ground state.", "The ground state's bands, in r²SCAN, touch or overlap only slightly, and that functional can close a real gap."]}, "run_times": {"this_property": ["HSE06 single point with band energies (5 atoms, 216 k-points, bands at 6 k-points): 13 s on 16 vCPUs (AMD EPYC).", "HSE06+SOC single point with band energies (5 atoms, 216 k-points, bands at 2 k-points): 68 s on 16 vCPUs (AMD EPYC).", "Together these used 22 vCPU-minutes."]}}